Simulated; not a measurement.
{"series": "Hf0.5Zr0.5O2 with n In on cation sites and n Ta on cation sites, in a cell of 32 formula units, stress-free", "what_changes": "the number n", "about": "These values are gathered from the members' own records, and the series may have further members that aren't given here. A pair of members is compared in the methods that have both. The methods disagree on it if two put it in opposite orders, each by more than any stated margin, and it's otherwise too close to tell if one is within that margin. Signs are counted likewise. A percentage is null where the mean size is within the margin. Agreement between methods doesn't show that they're right.", "quantities": [{"quantity": "the monoclinic (P2₁/c) phase's energy over the polar phase's, in meV per formula unit", "methods_and_checks": ["DFT, from structures that the learned potential PET-MAD proposed. Each semilocal functional has its own relaxations, and any other method is a single point on those of r²SCAN+rVV10. The nearest checks against measurements follow, for r²SCAN+rVV10. The tetragonal phase's energy over the monoclinic's at 0 K, against the heats of that change in hot HfO2 and ZrO2: 28% too high on 2 values (mark 30%); the change is 98% off. This missed our marks. Whether the dopants with which one lab found a high remanent polarisation (Y, La, Sr, Ba, Nd, Sm and Er) favour polar over monoclinic HfO2, at 6.25%, more than those with a low one (Al, Ga, In, Mg, Co and Ni): 42 of 42 pairs go the right way. This met our marks. The order within either group wasn't tested. Which way HfO2's phases move with more Y, Sr, Ba, Mg or Ce, against experiment: 5 of 6 go the right way. This met our marks. The wrong one is Mg's."], "members": [{"member": "n = 0 (Hf16Zr16O64)", "r²SCAN+rVV10": -38.9, "r²SCAN": -55.7, "PBEsol": -56.4, "LDA": -44.2, "HSE06": -65.6}, {"member": "n = 1 (Hf15Zr15InTaO64)", "r²SCAN+rVV10": -36.2, "r²SCAN": -52.7, "PBEsol": -53.3, "LDA": -41.2, "HSE06": -62.4}, {"member": "n = 2 (Hf14Zr14In2Ta2O64)", "r²SCAN+rVV10": -32.2, "r²SCAN": -48.8, "PBEsol": -49.1, "LDA": -36.9, "HSE06": -59.0}, {"member": "n = 4 (Hf12Zr12In4Ta4O64)", "r²SCAN+rVV10": -27.7, "r²SCAN": -43.5, "PBEsol": -44.4, "LDA": -33.0, "HSE06": -53.3}], "agreement": {"margin": 2.0, "all methods": {"on_each_member's_sign": {"agree": 4, "disagree": 0}, "on_each_pair's_order": {"agree": 6, "disagree": 0}}, "r²SCAN against r²SCAN+rVV10": {"on_each_member's_sign": {"agree": 4, "disagree": 0}, "on_each_pair's_order": {"agree": 6, "disagree": 0}, "mean_difference": -16.4, "mean_absolute_difference_as_percent_of_the_mean_size": 48.7, "mean_absolute_difference_in_changes_between_members_as_percent_of_their_mean_size": 8.2}, "PBEsol against r²SCAN+rVV10": {"on_each_member's_sign": {"agree": 4, "disagree": 0}, "on_each_pair's_order": {"agree": 6, "disagree": 0}, "mean_difference": -17.0, "mean_absolute_difference_as_percent_of_the_mean_size": 50.5, "mean_absolute_difference_in_changes_between_members_as_percent_of_their_mean_size": 6.9}, "LDA against r²SCAN+rVV10": {"on_each_member's_sign": {"agree": 4, "disagree": 0}, "on_each_pair's_order": {"agree": 6, "disagree": 0}, "mean_difference": -5.08, "mean_absolute_difference_as_percent_of_the_mean_size": 15.0, "mean_absolute_difference_in_changes_between_members_as_percent_of_their_mean_size": 5.6}, "HSE06 against r²SCAN+rVV10": {"on_each_member's_sign": {"agree": 4, "disagree": 0}, "on_each_pair's_order": {"agree": 6, "disagree": 0}, "mean_difference": -26.3, "mean_absolute_difference_as_percent_of_the_mean_size": 78.0, "mean_absolute_difference_in_changes_between_members_as_percent_of_their_mean_size": 10.9}}}, {"quantity": "the tetragonal (P4₂/nmc) phase's energy over the polar phase's, in meV per formula unit", "methods_and_checks": ["DFT, from structures that the learned potential PET-MAD proposed. Each semilocal functional has its own relaxations, and any other method is a single point on those of r²SCAN+rVV10. The nearest checks against measurements follow, for r²SCAN+rVV10. The tetragonal phase's energy over the monoclinic's at 0 K, against the heats of that change in hot HfO2 and ZrO2: 28% too high on 2 values (mark 30%); the change is 98% off. This missed our marks. Whether the dopants with which one lab found a high remanent polarisation (Y, La, Sr, Ba, Nd, Sm and Er) favour polar over monoclinic HfO2, at 6.25%, more than those with a low one (Al, Ga, In, Mg, Co and Ni): 42 of 42 pairs go the right way. This met our marks. The order within either group wasn't tested. Which way HfO2's phases move with more Y, Sr, Ba, Mg or Ce, against experiment: 5 of 6 go the right way. This met our marks. The wrong one is Mg's."], "members": [{"member": "n = 0 (Hf16Zr16O64)", "r²SCAN+rVV10": 53.9, "r²SCAN": 56.4, "PBEsol": 50.5, "LDA": 39.2, "HSE06": 54.2}, {"member": "n = 1 (Hf15Zr15InTaO64)", "r²SCAN+rVV10": 53.9, "r²SCAN": 55.0, "PBEsol": 50.8, "LDA": 41.6, "HSE06": 53.4}, {"member": "n = 2 (Hf14Zr14In2Ta2O64)", "r²SCAN+rVV10": 52.9, "r²SCAN": 52.8, "PBEsol": 49.5, "LDA": 43.7, "HSE06": 51.1}, {"member": "n = 4 (Hf12Zr12In4Ta4O64)", "r²SCAN+rVV10": 43.0, "r²SCAN": 35.5, "PBEsol": 38.9, "LDA": 37.9, "HSE06": 37.8}], "agreement": {"margin": 2.0, "all methods": {"on_each_member's_sign": {"agree": 4, "disagree": 0}, "on_each_pair's_order": {"agree": 2, "disagree": 2, "too_close_to_tell": 2}}, "r²SCAN against r²SCAN+rVV10": {"on_each_member's_sign": {"agree": 4, "disagree": 0}, "on_each_pair's_order": {"agree": 3, "disagree": 0, "too_close_to_tell": 3}, "mean_difference": -1.0, "mean_absolute_difference_as_percent_of_the_mean_size": 5.5, "mean_absolute_difference_in_changes_between_members_as_percent_of_their_mean_size": 92.6}, "PBEsol against r²SCAN+rVV10": {"on_each_member's_sign": {"agree": 4, "disagree": 0}, "on_each_pair's_order": {"agree": 3, "disagree": 0, "too_close_to_tell": 3}, "mean_difference": -3.5, "mean_absolute_difference_as_percent_of_the_mean_size": 6.9, "mean_absolute_difference_in_changes_between_members_as_percent_of_their_mean_size": 8.9}, "LDA against r²SCAN+rVV10": {"on_each_member's_sign": {"agree": 4, "disagree": 0}, "on_each_pair's_order": {"agree": 2, "disagree": 0, "too_close_to_tell": 4}, "mean_difference": -10.3, "mean_absolute_difference_as_percent_of_the_mean_size": 20.3, "mean_absolute_difference_in_changes_between_members_as_percent_of_their_mean_size": 94.7}, "HSE06 against r²SCAN+rVV10": {"on_each_member's_sign": {"agree": 4, "disagree": 0}, "on_each_pair's_order": {"agree": 3, "disagree": 0, "too_close_to_tell": 3}, "mean_difference": -1.8, "mean_absolute_difference_as_percent_of_the_mean_size": 3.8, "mean_absolute_difference_in_changes_between_members_as_percent_of_their_mean_size": 52.8}}}, {"quantity": "the polar phase's gap, in eV", "methods_and_checks": ["DFT, from structures that the learned potential PET-MAD proposed. Each semilocal functional has its own relaxations, and any other method is a single point on those of r²SCAN+rVV10. The gap counts a defect's level. The nearest checks against measurements follow. The HSE06 gap, against a film of Hf0.5Zr0.5O2: 6% too high on 1 value (mark 10%). This met our marks."], "members": [{"member": "n = 0 (Hf16Zr16O64)", "r²SCAN+rVV10": 4.58, "r²SCAN": 4.58, "PBEsol": 4.03, "LDA": 4.05, "HSE06": 5.72}, {"member": "n = 1 (Hf15Zr15InTaO64)", "r²SCAN+rVV10": 4.2, "r²SCAN": 4.21, "PBEsol": 3.69, "LDA": 3.69, "HSE06": 5.34}, {"member": "n = 2 (Hf14Zr14In2Ta2O64)", "r²SCAN+rVV10": 4.21, "r²SCAN": 4.21, "PBEsol": 3.7, "LDA": 3.7, "HSE06": 5.35}, {"member": "n = 4 (Hf12Zr12In4Ta4O64)", "r²SCAN+rVV10": 4.1, "r²SCAN": 4.11, "PBEsol": 3.58, "LDA": 3.58, "HSE06": 5.23}], "agreement": {"margin": 0.03, "all methods": {"on_each_member's_sign": {"agree": 4, "disagree": 0}, "on_each_pair's_order": {"agree": 5, "disagree": 0, "too_close_to_tell": 1}}, "r²SCAN against r²SCAN+rVV10": {"on_each_member's_sign": {"agree": 4, "disagree": 0}, "on_each_pair's_order": {"agree": 5, "disagree": 0, "too_close_to_tell": 1}, "mean_difference": 0.005, "mean_absolute_difference_as_percent_of_the_mean_size": 0.1, "mean_absolute_difference_in_changes_between_members_as_percent_of_their_mean_size": 2.8}, "PBEsol against r²SCAN+rVV10": {"on_each_member's_sign": {"agree": 4, "disagree": 0}, "on_each_pair's_order": {"agree": 5, "disagree": 0, "too_close_to_tell": 1}, "mean_difference": -0.522, "mean_absolute_difference_as_percent_of_the_mean_size": 12.2, "mean_absolute_difference_in_changes_between_members_as_percent_of_their_mean_size": 9.0}, "LDA against r²SCAN+rVV10": {"on_each_member's_sign": {"agree": 4, "disagree": 0}, "on_each_pair's_order": {"agree": 5, "disagree": 0, "too_close_to_tell": 1}, "mean_difference": -0.517, "mean_absolute_difference_as_percent_of_the_mean_size": 12.1, "mean_absolute_difference_in_changes_between_members_as_percent_of_their_mean_size": 4.8}, "HSE06 against r²SCAN+rVV10": {"on_each_member's_sign": {"agree": 4, "disagree": 0}, "on_each_pair's_order": {"agree": 5, "disagree": 0, "too_close_to_tell": 1}, "mean_difference": 1.14, "mean_absolute_difference_as_percent_of_the_mean_size": 26.6, "mean_absolute_difference_in_changes_between_members_as_percent_of_their_mean_size": 2.1}}}, {"quantity": "the barrier to uniform reversal by the tetragonal structure, in meV per formula unit", "methods_and_checks": ["DFT, from structures that the learned potential PET-MAD proposed. Each semilocal functional has its own relaxations, and any other method is a single point on those of r²SCAN+rVV10. A barrier is its top over the starting state, so it leaves out the larger climb from any lower structure on the way. Barriers have no measured values. The nearest checks against measurements follow, for r²SCAN+rVV10. The steepest slope of a uniform reversal's energy against its polarisation, on the route where it's least, against the coercive fields along c of (111) HfO2 films with Ce, Y or Zr: 7.7 times as large on 5 values (mark 50%). This missed our marks. Films switch by nuclei and moving walls."], "members": [{"member": "n = 0 (Hf16Zr16O64)", "r²SCAN+rVV10": 62.2, "r²SCAN": 61.1, "PBEsol": 59.2, "LDA": 56.9, "HSE06": 59.4}, {"member": "n = 1 (Hf15Zr15InTaO64)", "r²SCAN+rVV10": 61.4, "r²SCAN": 59.8, "PBEsol": 58.4, "LDA": 56.1, "HSE06": 57.9}, {"member": "n = 2 (Hf14Zr14In2Ta2O64)", "r²SCAN+rVV10": 59.9, "r²SCAN": 57.8, "PBEsol": 56.4, "LDA": 56.3, "HSE06": 56.3}, {"member": "n = 4 (Hf12Zr12In4Ta4O64)", "r²SCAN+rVV10": 60.5, "r²SCAN": 55.8, "PBEsol": 56.7, "LDA": 58.4, "HSE06": 55.8}], "agreement": {"margin": 2.0, "all methods": {"on_each_member's_sign": {"agree": 4, "disagree": 0}, "on_each_pair's_order": {"agree": 0, "disagree": 1, "too_close_to_tell": 5}}, "r²SCAN against r²SCAN+rVV10": {"on_each_member's_sign": {"agree": 4, "disagree": 0}, "on_each_pair's_order": {"agree": 1, "disagree": 0, "too_close_to_tell": 5}, "mean_difference": -2.38, "mean_absolute_difference_as_percent_of_the_mean_size": 3.9, "mean_absolute_difference_in_changes_between_members_as_percent_of_their_mean_size": null}, "PBEsol against r²SCAN+rVV10": {"on_each_member's_sign": {"agree": 4, "disagree": 0}, "on_each_pair's_order": {"agree": 1, "disagree": 0, "too_close_to_tell": 5}, "mean_difference": -3.32, "mean_absolute_difference_as_percent_of_the_mean_size": 5.5, "mean_absolute_difference_in_changes_between_members_as_percent_of_their_mean_size": null}, "LDA against r²SCAN+rVV10": {"on_each_member's_sign": {"agree": 4, "disagree": 0}, "on_each_pair's_order": {"agree": 0, "disagree": 0, "too_close_to_tell": 6}, "mean_difference": -4.08, "mean_absolute_difference_as_percent_of_the_mean_size": 6.7, "mean_absolute_difference_in_changes_between_members_as_percent_of_their_mean_size": null}, "HSE06 against r²SCAN+rVV10": {"on_each_member's_sign": {"agree": 4, "disagree": 0}, "on_each_pair's_order": {"agree": 1, "disagree": 0, "too_close_to_tell": 5}, "mean_difference": -3.65, "mean_absolute_difference_as_percent_of_the_mean_size": 6.0, "mean_absolute_difference_in_changes_between_members_as_percent_of_their_mean_size": null}}}, {"quantity": "the barrier to uniform reversal across the cation planes, in meV per formula unit", "methods_and_checks": ["DFT, from structures that the learned potential PET-MAD proposed. Each semilocal functional has its own relaxations, and any other method is a single point on those of r²SCAN+rVV10. A barrier is its top over the starting state, so it leaves out the larger climb from any lower structure on the way. Barriers have no measured values. The nearest checks against measurements follow, for r²SCAN+rVV10. The steepest slope of a uniform reversal's energy against its polarisation, on the route where it's least, against the coercive fields along c of (111) HfO2 films with Ce, Y or Zr: 7.7 times as large on 5 values (mark 50%). This missed our marks. Films switch by nuclei and moving walls."], "members": [{"member": "n = 0 (Hf16Zr16O64)", "r²SCAN+rVV10": 148.2, "r²SCAN": 161.8, "PBEsol": 152.4, "LDA": 148.3, "HSE06": 181.5}, {"member": "n = 1 (Hf15Zr15InTaO64)", "r²SCAN+rVV10": 147.8, "r²SCAN": 161.2, "PBEsol": 150.8, "LDA": 146.6, "HSE06": 180.2}, {"member": "n = 2 (Hf14Zr14In2Ta2O64)", "r²SCAN+rVV10": 144.2, "r²SCAN": 156.9, "PBEsol": 146.8, "LDA": 143.6, "HSE06": 175.2}, {"member": "n = 4 (Hf12Zr12In4Ta4O64)", "r²SCAN+rVV10": 139.8, "r²SCAN": 151.7, "PBEsol": 140.8, "LDA": 137.8, "HSE06": 168.3}], "agreement": {"margin": 2.0, "all methods": {"on_each_member's_sign": {"agree": 4, "disagree": 0}, "on_each_pair's_order": {"agree": 5, "disagree": 0, "too_close_to_tell": 1}}, "r²SCAN against r²SCAN+rVV10": {"on_each_member's_sign": {"agree": 4, "disagree": 0}, "on_each_pair's_order": {"agree": 5, "disagree": 0, "too_close_to_tell": 1}, "mean_difference": 12.9, "mean_absolute_difference_as_percent_of_the_mean_size": 8.9, "mean_absolute_difference_in_changes_between_members_as_percent_of_their_mean_size": 20.1}, "PBEsol against r²SCAN+rVV10": {"on_each_member's_sign": {"agree": 4, "disagree": 0}, "on_each_pair's_order": {"agree": 5, "disagree": 0, "too_close_to_tell": 1}, "mean_difference": 2.7, "mean_absolute_difference_as_percent_of_the_mean_size": 1.9, "mean_absolute_difference_in_changes_between_members_as_percent_of_their_mean_size": 34.7}, "LDA against r²SCAN+rVV10": {"on_each_member's_sign": {"agree": 4, "disagree": 0}, "on_each_pair's_order": {"agree": 5, "disagree": 0, "too_close_to_tell": 1}, "mean_difference": -0.925, "mean_absolute_difference_as_percent_of_the_mean_size": 0.7, "mean_absolute_difference_in_changes_between_members_as_percent_of_their_mean_size": 24.0}, "HSE06 against r²SCAN+rVV10": {"on_each_member's_sign": {"agree": 4, "disagree": 0}, "on_each_pair's_order": {"agree": 5, "disagree": 0, "too_close_to_tell": 1}, "mean_difference": 31.3, "mean_absolute_difference_as_percent_of_the_mean_size": 21.6, "mean_absolute_difference_in_changes_between_members_as_percent_of_their_mean_size": 54.9}}}, {"quantity": "the barrier on the lowest free path found, in meV per formula unit", "methods_and_checks": ["DFT, from structures that the learned potential PET-MAD proposed. Each semilocal functional has its own relaxations, and any other method is a single point on those of r²SCAN+rVV10. A barrier is its top over the starting state, so it leaves out the larger climb from any lower structure on the way. On a free path the rows of atoms needn't reverse in step, so its barrier depends on the cell's size. The main method is r²SCAN+rVV10. The other methods have only the saddle that is highest in the main one. Barriers have no measured values. The nearest checks against measurements follow, for r²SCAN+rVV10. The steepest slope of a uniform reversal's energy against its polarisation, on the route where it's least, against the coercive fields along c of (111) HfO2 films with Ce, Y or Zr: 7.7 times as large on 5 values (mark 50%). This missed our marks. Films switch by nuclei and moving walls."], "members": [{"member": "n = 0 (Hf16Zr16O64)", "r²SCAN+rVV10": 56.8, "r²SCAN": 61.4, "PBEsol": 56.3, "LDA": 55.9}, {"member": "n = 1 (Hf15Zr15InTaO64)", "r²SCAN+rVV10": 56.7, "r²SCAN": 56.2, "PBEsol": 53.5, "LDA": 49.2}, {"member": "n = 2 (Hf14Zr14In2Ta2O64)", "note": "Its own record lists a doubt. In r²SCAN no saddle was found near the free path's top, so it has no value there.", "r²SCAN+rVV10": 50.7, "PBEsol": 49.6, "LDA": 48.2}, {"member": "n = 4 (Hf12Zr12In4Ta4O64)", "note": "Its own record lists a doubt. In LDA no saddle was found near the free path's top, so it has no value there.", "r²SCAN+rVV10": 48.4, "PBEsol": 44.7}]}, {"quantity": "the polarisation that reverses by the tetragonal structure, in μC/cm²", "methods_and_checks": ["DFT, from structures that the learned potential PET-MAD proposed. Each semilocal functional has its own relaxations, and any other method is a single point on those of r²SCAN+rVV10. The nearest checks against measurements follow, for r²SCAN+rVV10. The polarisation by the tetragonal route, against spontaneous ones inferred from Y-doped HfO2 films: 12% off on 3 values (mark 20%). This met our marks. That polarisation, against √3 times the remanent one of (111) HfO2 films with Ce, Y or Zr: 2.1 times as large on 5 values (mark 20%); the changes are 46% off; 2 of 2 go the right way. This missed our marks. A remanent value counts only the part of a film that is polar and switches."], "members": [{"member": "n = 0 (Hf16Zr16O64)", "r²SCAN+rVV10": 53.8, "r²SCAN": 52.0, "PBEsol": 54.5, "LDA": 56.7}, {"member": "n = 1 (Hf15Zr15InTaO64)", "r²SCAN+rVV10": 53.6, "r²SCAN": 51.6, "PBEsol": 54.2, "LDA": 56.5}, {"member": "n = 2 (Hf14Zr14In2Ta2O64)", "r²SCAN+rVV10": 53.5, "r²SCAN": 51.4, "PBEsol": 54.0, "LDA": 56.3}, {"member": "n = 4 (Hf12Zr12In4Ta4O64)", "r²SCAN+rVV10": 53.0, "r²SCAN": 50.2, "PBEsol": 53.1, "LDA": 55.9}], "agreement": {"margin": 0.3, "all methods": {"on_each_member's_sign": {"agree": 4, "disagree": 0}, "on_each_pair's_order": {"agree": 3, "disagree": 0, "too_close_to_tell": 3}}, "r²SCAN against r²SCAN+rVV10": {"on_each_member's_sign": {"agree": 4, "disagree": 0}, "on_each_pair's_order": {"agree": 3, "disagree": 0, "too_close_to_tell": 3}, "mean_difference": -2.17, "mean_absolute_difference_as_percent_of_the_mean_size": 4.1, "mean_absolute_difference_in_changes_between_members_as_percent_of_their_mean_size": 124.0}, "PBEsol against r²SCAN+rVV10": {"on_each_member's_sign": {"agree": 4, "disagree": 0}, "on_each_pair's_order": {"agree": 3, "disagree": 0, "too_close_to_tell": 3}, "mean_difference": 0.475, "mean_absolute_difference_as_percent_of_the_mean_size": 0.9, "mean_absolute_difference_in_changes_between_members_as_percent_of_their_mean_size": 76.0}, "LDA against r²SCAN+rVV10": {"on_each_member's_sign": {"agree": 4, "disagree": 0}, "on_each_pair's_order": {"agree": 3, "disagree": 0, "too_close_to_tell": 3}, "mean_difference": 2.88, "mean_absolute_difference_as_percent_of_the_mean_size": 5.4, "mean_absolute_difference_in_changes_between_members_as_percent_of_their_mean_size": 12.0}}}, {"quantity": "the polarisation that reverses across the cation planes, in μC/cm²", "methods_and_checks": ["DFT, from structures that the learned potential PET-MAD proposed. Each semilocal functional has its own relaxations, and any other method is a single point on those of r²SCAN+rVV10. The nearest checks against measurements follow, for r²SCAN+rVV10. The polarisation by the tetragonal route, against spontaneous ones inferred from Y-doped HfO2 films: 12% off on 3 values (mark 20%). This met our marks. That polarisation, against √3 times the remanent one of (111) HfO2 films with Ce, Y or Zr: 2.1 times as large on 5 values (mark 20%); the changes are 46% off; 2 of 2 go the right way. This missed our marks. A remanent value counts only the part of a film that is polar and switches."], "members": [{"member": "n = 0 (Hf16Zr16O64)", "r²SCAN+rVV10": 67.3, "r²SCAN": 68.5, "PBEsol": 67.0, "LDA": 66.7}, {"member": "n = 1 (Hf15Zr15InTaO64)", "r²SCAN+rVV10": 67.6, "r²SCAN": 68.9, "PBEsol": 67.2, "LDA": 67.0}, {"member": "n = 2 (Hf14Zr14In2Ta2O64)", "r²SCAN+rVV10": 67.7, "r²SCAN": 69.2, "PBEsol": 67.4, "LDA": 67.1}, {"member": "n = 4 (Hf12Zr12In4Ta4O64)", "r²SCAN+rVV10": 68.0, "r²SCAN": 70.1, "PBEsol": 68.0, "LDA": 67.5}], "agreement": {"margin": 0.3, "all methods": {"on_each_member's_sign": {"agree": 4, "disagree": 0}, "on_each_pair's_order": {"agree": 3, "disagree": 0, "too_close_to_tell": 3}}, "r²SCAN against r²SCAN+rVV10": {"on_each_member's_sign": {"agree": 4, "disagree": 0}, "on_each_pair's_order": {"agree": 3, "disagree": 0, "too_close_to_tell": 3}, "mean_difference": 1.53, "mean_absolute_difference_as_percent_of_the_mean_size": 2.3, "mean_absolute_difference_in_changes_between_members_as_percent_of_their_mean_size": 131.8}, "PBEsol against r²SCAN+rVV10": {"on_each_member's_sign": {"agree": 4, "disagree": 0}, "on_each_pair's_order": {"agree": 3, "disagree": 0, "too_close_to_tell": 3}, "mean_difference": -0.25, "mean_absolute_difference_as_percent_of_the_mean_size": 0.4, "mean_absolute_difference_in_changes_between_members_as_percent_of_their_mean_size": 54.5}, "LDA against r²SCAN+rVV10": {"on_each_member's_sign": {"agree": 4, "disagree": 0}, "on_each_pair's_order": {"agree": 3, "disagree": 0, "too_close_to_tell": 3}, "mean_difference": -0.575, "mean_absolute_difference_as_percent_of_the_mean_size": 0.8, "mean_absolute_difference_in_changes_between_members_as_percent_of_their_mean_size": 13.6}}}]}